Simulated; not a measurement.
{"formula": "Ca3AuZn2", "space_group": "P4/mmm", "property": "optical response and colour of a metal", "method": {"name": "r²SCAN", "program": "dft", "known_error": "In our tests on 21 metals, its reflectance near 633 nm missed the measured one by 4 percentage points in the median, but by 19 to 28 in copper, TiN and AuAl₂, and in an earlier test by 38 in VN."}, "notes": ["The spectrum is that of independent particles, without local fields or spin–orbit coupling. The free electrons' damping isn't calculated, but taken as 0.1 eV. The transitions between bands are smeared by 0.1 eV, and their lifetimes, which would smooth peaks and dips, are left out.", "A reflectance is a flat surface's at normal incidence, and the colour is that of its mirror reflection in daylight. They and ε are means over polarisations. The film is free-standing and has that mean ε, and the sunlight is AM1.5G. The sphere is far smaller than the wavelength, and a value for a range is a mean over photon energy. The dip is the lowest clear local minimum from 390 to 750 nm, and its place is only rough.", "The lowest plasmon is taken as the first energy at which ε₁ rises through zero with an ε₂ under 2, or under 5 if that zero is sharp. The strongest peak of energy loss can lie far higher. Over 8 eV ε₁ often grazes zero, so the plasmon can be many eV wide, and another zero could have counted. Its energy hasn't been tested against measurement."], "values": {"unscreened_plasma_energy_of_free_electrons_eV": 5.86, "least_unscreened_plasma_energy_over_polarisations_eV": 5.64, "polarisation_of_plasmon_and_onset": "none, as they are those of the mean ε", "lowest_plasmon_eV": 11.56, "interband_onset_eV": null, "reflectance_percent": {"450 nm": 46, "550 nm": 42, "633 nm": 70, "650 nm": 73}, "permittivity_at_633_nm": {"ε1": -6.3, "ε2": 3.9}, "dip_in_reflectance": {"wavelength_nm": 530, "reflectance_percent": 41}, "interband_ε2": {"0.5 eV": 56, "0.75 eV": 20, "1 eV": 9.3, "1.25 eV": 5.8, "1.5 eV": 4.3, "2 eV": 3.5, "3 eV": 6.5, "5 eV": 4.9}, "plasmonic_quality_−ε1/ε2_at_633_nm": 1.6, "colour_CIELAB": {"L*": 75, "a*": 16, "b*": 3, "C*": 16}, "sunlight_absorbed_by_an_opaque_piece_percent": 28, "daylight_through_a_10_nm_film_percent": 56, "width_of_hyperbolic_range_eV": 0.0, "absorption_of_a_small_sphere_in_water_um2_per_um3": {"400 to 700 nm": 39, "700 to 1350 nm": 3.7}, "mean_interband_ε2_from_800_to_2500_nm": 15}, "structure": {"cell": {"a": 3.646, "c": 10.844}, "sites": [["Ca", "1a", 0, 0, 0], ["Ca", "2g", 0, 0, 0.3374], ["Au", "1d", 0.5, 0.5, 0.5], ["Zn", "2h", 0.5, 0.5, 0.1649]], "relaxed_in": "r²SCAN", "starting_structure": "a calculated one from the Alexandria database"}, "ground_state": {"method": "r²SCAN", "program": "dft", "energy_above_hull_meV_per_atom": 60, "magnetic_order": "none"}, "notes_on_the_results": {"notes": ["The free electrons' plasma energy is 5.86 eV (6.0 across c and 5.6 along c). The mean ε₁ first rises through zero at 7.00 eV, but with an ε₂ of 2.2 that is too damped to count as a plasmon. With such a loss a zero counts only if its width is under a fifth of its energy, and this one's width is 2.45 eV. The lowest zero that is sharp, or has little loss, is the plasmon at 11.56 eV.", "Up to 8 eV, the mean ε₂ of the transitions between bands has local peaks of 7.5 at 2.6 eV, 5.3 at 4.9 eV and 3.6 at 7.6 eV. It is already over 1 at 0.3 eV, the lowest energy that is looked at, so no onset is given. A clear window, in which it stays under 1 just above the plasmon, is looked for only where the plasmon lies under 5 eV.", "At 633 nm, depending on the polarisation, it reflects 68% across c and 73% along c, a contrast of 5 points.", "Between 0.5 and 5 eV, a small sphere of it in water absorbs with its most prominent peak at 2.09 eV, where its cross-section for each volume is 53 μm² per μm³ and ε is −3.7 + 4.0i for the polarisation that absorbs most. By 5 eV that cross-section has risen further, to 95. The sphere's plasmon needs ε₁ near −3.5 and a small ε₂.", "From 4.59 eV to 4.76 eV, ε₁ is negative for one polarisation and positive for another, and that is the widest of several such stretches. But to count as hyperbolic it has to be larger in size than ε₂ in both, and no such range is 0.05 eV wide. Within that stretch it comes nearest at 4.68 eV, where ε is 0.16 + 4.6i across c and −0.59 + 4.7i along c."]}, "run_times": {"this_property": ["r²SCAN single point with independent-particle optics (6 atoms, 392 k-points, 95 bands, k·p interpolation between the k-points): 52 s on 4 vCPUs (AMD EPYC)."]}}